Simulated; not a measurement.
{"material": "amorphous Sn₅₄Ga₂₄In₂₂ oxide", "family": "amorphous oxide semiconductors", "design": {"base": "Sn", "second": "In", "second_percent": 22, "third": "Ga", "third_percent": 24, "fourth": null, "fourth_percent": 0}, "nominal_atomic_percent": {"Ga": 8.66, "In": 7.94, "O": 63.9, "Sn": 19.49}, "method": "One cell of this glass, which learned potentials quenched from the melt and DFT then relaxed. One cell's values scatter about the glass's. Springs kept the hot anions from pairing. So fast a quench leaves more disorder than a real glass has, and the composition may really crystallise or unmix. VASP then calculated the cells in r²SCAN+rVV10 at one k-point, without spin. A cell counts as relaxed if no force is over 0.15 eV/Å. A learned potential proposes how the ions follow a strain or a field, and directions in which it slides are pinned. That can leave one cell's modulus a fifth too high. The moduli are Voigt's averages, an upper bound. Neighbours are counted within 1.32 times the cation's usual distance to its three nearest anions, and their means are over the cations. The mean bond length averages each kind of bond's median. The formation energy is from the elements' crystals and molecules, whose runs had their own cutoff and k-meshes, with no correction. The electrons' responses are plain r²SCAN's. ε∞ is from our DFT code, by perturbation theory on a 3×3×3 mesh, with the cells as VASP had relaxed them. The ions' part of κ is VASP's, with Born charges from a finite field at one k-point. The spectrum is VASP's, of independent electrons on a 3×3×3 mesh, with the empty bands raised by HSE06's shift. Tauc's line is fitted where α is 30,000 to 200,000 per cm, and no gap is given where it ends well below the cells' lowest transitions. The index is at 633 nm, from our DFT code's ε∞, with that spectrum's dispersion.", "check_against_measurements": {"summary": "Against measurements on dense films and bulk glasses of oxides and oxynitrides, this method's mean error, and its root-mean-square error in a change, were: density 1% low and 5% (45 cases); Young's modulus 18% low and 21% (29 cases); index 1% high and 3% (34 cases); dielectric constant κ 3% low and 37% (76 cases); Tauc gap 13% low and 23% (31 cases, and 1 with no value). Over amorphous materials of all sorts, they were 1% high and 2% for 50 bond lengths, and 1% high and 13% for 53 coordination numbers. No formation energy or thermal conductivity was compared. Those cases had ε∞ from VASP's finite field at one k-point, so the index and κ with our DFT code's ε∞ haven't been compared with measurements.", "properties": {"density": {"bar": "met", "least_change_taken_as_resolved": "12%"}, "Young's modulus": {"bar": "missed, with an error in a change of 21% (23% among films), against a bar of 11% and 64% for predicting no change", "least_change_taken_as_resolved": "26%"}, "refractive index": {"bar": "missed, with an error in a change of 4.1% among films, against a bar of 3.5% and 19% for predicting no change", "least_change_taken_as_resolved": "7%"}, "dielectric constant κ": {"bar": "missed, with an error in a change of 37% (45% among films), against a bar of 15% and 90% for predicting no change", "least_change_taken_as_resolved": "57%"}, "mean bond length": {"bar": "missed, with an error in a change of 2.7% among films, against a bar of 2% and 22% for predicting no change", "least_change_taken_as_resolved": "4%"}, "mean coordination number": {"bar": "missed, with an error in a change of 13% (15% among films), against a bar of 10% and 69% for predicting no change", "least_change_taken_as_resolved": "17%"}}}, "atoms_in_the_cell": {"Ga": 8, "In": 8, "O": 62, "Sn": 19}, "density_g_per_cm3": 6.383, "youngs_modulus_gpa": 105.213, "mean_coordination": 5.457, "mean_bond_length_angstrom": 2.046, "formation_energy_ev_per_atom": -1.81, "static_dielectric_constant": 13.684, "refractive_index": 2.098, "bulk_modulus_gpa": 101.199, "shear_modulus_gpa": 39.652, "electronic_dielectric_constant": 4.199, "hse06_gap_between_levels_at_gamma_ev": 2.594, "failures": [], "structure_from_the_learned_potential": {"cubic_cell_side_angstrom": 10.729, "positions_angstrom": {"Ga": [[1.116, 9.039, 10.663], [6.242, 10.076, 7.075], [6.433, 3.076, 1.648], [4.623, 10.463, 4.27], [5.78, 5.016, 5.136], [10.418, 2.675, 4.017], [2.688, 8.259, 3.326], [2.558, 2.138, 4.21]], "In": [[9.445, 4.008, 0.978], [1.89, 2.997, 0.836], [8.815, 8.372, 8.706], [3.936, 10.115, 8.872], [5.965, 9.017, 1.2], [1.928, 10.277, 6.303], [1.908, 5.053, 5.287], [0.012, 0.807, 9.41]], "O": [[10.587, 9.555, 6.279], [1.232, 1.055, 7.664], [1.78, 0.026, 10.523], [9.918, 9.924, 1.65], [2.93, 4.691, 10.68], [9.161, 5.406, 10.112], [10.391, 9.445, 9.525], [3.675, 6.015, 7.782], [3.999, 0.296, 6.962], [2.706, 6.616, 2.262], [7.108, 1.861, 2.771], [5.896, 6.69, 5.963], [8.921, 0.944, 8.325], [0.77, 2.805, 9.71], [3.78, 2.971, 8.381], [5.65, 6.883, 0.86], [5.283, 8.705, 8.014], [10.568, 5.741, 4.799], [2.445, 7.746, 10.173], [5.842, 3.599, 6.454], [1.333, 3.522, 3.981], [8.02, 7.95, 0.003], [7.438, 8.696, 2.66], [1.3, 0.789, 4.692], [0.311, 7.676, 0.91], [7.38, 10.591, 0.567], [6.001, 9.641, 5.215], [3.577, 1.958, 0.038], [0.663, 4.575, 1.318], [0.697, 8.4, 3.88], [7.713, 4.582, 5.288], [9.174, 10.546, 4.069], [4.849, 4.046, 1.62], [7.437, 4.523, 1.141], [1.673, 7.003, 6.177], [7.171, 1.142, 6.161], [9.89, 7.007, 7.464], [4.41, 9.791, 0.055], [2.087, 9.642, 2.138], [4.317, 1.551, 4.63], [5.984, 0.536, 8.549], [8.559, 3.803, 8.059], [0.691, 4.342, 7.101], [6.532, 5.909, 3.53], [10.479, 1.486, 2.566], [7.981, 9.401, 7.073], [2.757, 3.039, 6.06], [9.029, 1.908, 0.293], [9.13, 6.224, 2.102], [5.714, 5.115, 9.379], [2.307, 9.115, 7.973], [7.353, 6.818, 8.588], [9.623, 2.136, 5.646], [4.726, 7.85, 3.289], [4.897, 10.515, 2.466], [2.509, 1.727, 2.382], [6.23, 2.518, 10.555], [8.539, 7.412, 4.776], [3.133, 9.438, 4.734], [4.063, 5.043, 4.314], [9.223, 3.728, 3.112], [0.915, 5.931, 9.236]], "Sn": [[0.429, 10.354, 3.275], [1.787, 2.926, 7.941], [7.208, 6.005, 10.509], [9.024, 0.146, 6.088], [4.565, 3.657, 10.158], [5.498, 6.714, 7.922], [4.52, 2.169, 6.606], [10.483, 7.613, 5.564], [1.623, 6.16, 0.509], [8.567, 0.73, 2.073], [7.907, 2.989, 6.423], [8.769, 5.517, 3.887], [9.166, 8.088, 1.633], [4.678, 5.933, 2.455], [7.478, 1.169, 9.753], [3.357, 0.303, 1.232], [9.98, 5.17, 8.297], [6.57, 7.89, 4.358], [2.126, 7.151, 8.171]]}}, "structure_relaxed_by_dft": {"cubic_cell_side_angstrom": 10.711, "positions_angstrom": {"Ga": [[1.132, 9.023, 10.646], [6.197, 10.053, 7.074], [6.421, 3.072, 1.656], [4.62, 10.448, 4.261], [5.763, 5.002, 5.147], [10.418, 2.657, 4.018], [2.683, 8.241, 3.307], [2.574, 2.144, 4.213]], "In": [[9.432, 3.992, 0.974], [1.886, 2.984, 0.861], [8.802, 8.372, 8.69], [3.866, 10.112, 8.871], [5.978, 9.001, 1.179], [1.906, 10.265, 6.287], [1.911, 5.051, 5.268], [0.009, 0.814, 9.393]], "O": [[10.555, 9.538, 6.263], [1.22, 1.061, 7.645], [1.834, 0.02, 10.45], [9.914, 9.912, 1.63], [2.926, 4.679, 10.668], [9.15, 5.405, 10.098], [10.372, 9.441, 9.519], [3.665, 5.986, 7.761], [3.984, 0.279, 6.943], [2.696, 6.598, 2.259], [7.101, 1.849, 2.774], [5.883, 6.687, 5.963], [8.901, 0.94, 8.29], [0.772, 2.804, 9.702], [3.775, 2.955, 8.376], [5.642, 6.871, 0.868], [5.237, 8.692, 8.031], [10.551, 5.727, 4.782], [2.461, 7.721, 10.153], [5.832, 3.602, 6.49], [1.344, 3.528, 3.962], [8.007, 7.948, 0.018], [7.431, 8.687, 2.665], [1.273, 0.815, 4.688], [0.308, 7.65, 0.899], [7.37, 10.579, 0.557], [5.988, 9.618, 5.211], [3.587, 1.958, 0.054], [0.659, 4.567, 1.324], [0.68, 8.393, 3.854], [7.7, 4.562, 5.29], [9.162, 10.54, 4.048], [4.83, 4.037, 1.632], [7.429, 4.521, 1.148], [1.674, 6.995, 6.152], [7.132, 1.144, 6.131], [9.883, 7.004, 7.452], [4.424, 9.765, 0.045], [2.08, 9.619, 2.095], [4.338, 1.559, 4.627], [5.956, 0.571, 8.524], [8.543, 3.794, 8.063], [0.68, 4.327, 7.077], [6.519, 5.89, 3.531], [10.481, 1.495, 2.529], [7.947, 9.381, 7.059], [2.765, 3.03, 6.054], [9.021, 1.901, 0.276], [9.113, 6.21, 2.104], [5.701, 5.119, 9.374], [2.27, 9.092, 7.951], [7.344, 6.819, 8.573], [9.602, 2.126, 5.646], [4.71, 7.831, 3.3], [4.903, 10.486, 2.455], [2.505, 1.695, 2.388], [6.232, 2.533, 10.529], [8.522, 7.395, 4.773], [3.101, 9.446, 4.706], [4.048, 5.024, 4.314], [9.206, 3.705, 3.11], [0.924, 5.902, 9.216]], "Sn": [[0.447, 10.35, 3.251], [1.787, 2.928, 7.93], [7.202, 6.002, 10.499], [8.99, 0.142, 6.07], [4.559, 3.651, 10.142], [5.482, 6.707, 7.921], [4.53, 2.153, 6.611], [10.462, 7.601, 5.545], [1.62, 6.141, 0.507], [8.56, 0.73, 2.063], [7.89, 2.976, 6.43], [8.748, 5.493, 3.883], [9.162, 8.073, 1.644], [4.666, 5.92, 2.457], [7.461, 1.173, 9.723], [3.379, 0.299, 1.222], [9.965, 5.166, 8.285], [6.559, 7.874, 4.356], [2.122, 7.13, 8.148]]}}, "run_times": ["r²SCAN response to a field in our DFT code, 4 runs (97 atoms): 27 to 30 s each on one H100."]}